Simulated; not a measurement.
{"formula": "Bi4GeS7", "space_group": "P-3m1", "property": "lattice thermal conductivity", "of": {"temperature_K": 300}, "method": {"name": "harmonic phonons by finite displacements in r²SCAN+rVV10", "program": "Our DFT code for the forces and phonopy 4.13 for the interpolation, with our own scripts for the force constants and sums", "known_error": "In our tests of r²SCAN, 11 of 136 crystals with a measured structure had an imaginary mode, and in 7 crystals whose lowest mode was at 20i to 73i cm⁻¹, VASP's lay within 9 cm⁻¹ of it."}, "notes": ["The vibrations are calculated without spin–orbit coupling, which can shift them with such heavy atoms.", "The remaining notes are on the crystal's structure and ground state.", "The ground state's two gaps alone don't show whether spin–orbit coupling has inverted the bands.", "Without spin–orbit coupling, the gap in r²SCAN+rVV10 of a compound of Pb, Bi or Po can be far wider than the real one, as it is in PbTe and Bi₂Te₃.", "With spin–orbit coupling a gap in r²SCAN+rVV10 is usually too narrow, unless the bands are inverted, so it needn't be nearer the real one than the gap without."], "caution": "Some of these results are doubtful; see the notes after them.", "values": {"conductivity_W_per_m_K": null}, "structure": {"cell": {"a": 3.984, "c": 21.875}, "sites": [["Bi", "2d", "1/3", "2/3", 0.1546], ["Bi", "2d", "1/3", "2/3", 0.4142], ["Ge", "1a", 0, 0, 0], ["S", "1b", 0, 0, 0.5], ["S", "2c", 0, 0, 0.2208], ["S", "2d", "1/3", "2/3", 0.652], ["S", "2d", "1/3", "2/3", 0.9321]], "relaxed_in": "r²SCAN+rVV10", "starting_structure": "a calculated one, made by putting other elements into a structure from the Materials Project or the Crystallography Open Database and relaxing it with the learned potential PET-OMat"}, "ground_state": {"method": "r²SCAN+rVV10", "program": "our DFT code", "energy_above_hull_meV_per_atom": 55, "magnetic_order": "none"}, "notes_on_the_results": {"notes": ["No conductivity was calculated, since the Boltzmann equation needs every phonon to be real.", "There are imaginary modes at 4 of the 4 wavevectors that were calculated. The lowest calculated mode is 83i cm⁻¹ at M. It has 53% of its kinetic energy on Ge and 44% on S. Ge moves furthest. So the crystal would distort at 0 K, unless zero-point motion prevents it. Heat can make such a structure stable, which harmonic phonons can't show."]}, "run_times": {"this_property": ["Our DFT code, r²SCAN+rVV10 single point (12 atoms, 216 k-points): 20 s on 4 vCPUs (AMD EPYC).", "Our DFT code, r²SCAN+rVV10 single point, 46 runs: from 21 s (12 atoms, 216 k-points) to 59 s (24 atoms, 108 k-points) on 16 vCPUs (AMD EPYC), summing to 32 min.", "Our DFT code, r²SCAN DFPT permittivity and Born charges with their ground state (12 atoms, 144 k-points, further k-points of its own for the field's response): 46 s on 16 vCPUs (AMD EPYC).", "phonopy, phonon spectrum and thermal properties from given force constants (12 atoms): 4 s on 4 vCPUs (AMD EPYC).", "phonopy, phonon density of states from given force constants (12 atoms): 3 s on 4 vCPUs (AMD EPYC).", "Together these used 8.8 vCPU-hours."]}}